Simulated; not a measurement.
{"formula": "Ba2GeO4", "space_group": "Pnma", "property": "Bader charges", "method": {"name": "r²SCAN, with Bader's analysis of the density", "program": "our DFT code", "known_error": "In our tests on over 100 crystals, our DFT code's and VASP's mean charges of an element differed by 0.01 e in the median, and by about 0.3 e at most, in perchlorates, where our DFT code's match a calculation with all the electrons."}, "notes": ["A Bader charge is not an oxidation state: in a salt it's usually smaller, and in an alloy it also counts how the atoms share the space.", "Our own script averages the atoms' charges, and gives any maximum of the density on a bond between two like atoms of a non-metal or metalloid to those atoms.", "The remaining notes are on the crystal's structure and ground state.", "The gap in r²SCAN is typically 20 to 30% too narrow, by our tests."], "caution": "The crystal's structure or ground state is in some doubt; see the notes after the results.", "values": {"mean_charges_e": {"Ba": 1.61, "Ge": 2.36, "O": -1.39}, "mean_basin_volumes_Å3": {"Ba": 26.8, "Ge": 8.6, "O": 18.7}}, "structure": {"cell": {"a": 12.64, "b": 7.823, "c": 5.587}, "sites": [["Ba", "4a", 0, 0, 0], ["Ba", "4c", 0.2154, 0.25, 0.4849], ["Ge", "4c", 0.3997, 0.25, 0.9343], ["O", "4c", 0.0299, 0.25, 0.6899], ["O", "4c", 0.4065, 0.25, 0.2483], ["O", "8d", 0.1647, 0.5687, 0.311]], "relaxed_in": "r²SCAN", "starting_structure": "a calculated one from the Materials Project"}, "ground_state": {"method": "r²SCAN", "program": "our DFT code", "energy_above_hull_meV_per_atom": 72, "magnetic_order": "none"}, "notes_on_the_results": {"notes": ["The remaining notes are on the crystal's structure and ground state.", "The crystal lies 72 meV per atom above another structure of this formula, one from the Materials Project in space group P2_1/c."]}, "run_times": {"this_property": ["Our DFT code, r²SCAN single point with Bader charges (28 atoms, 105 k-points): 18 s on 16 vCPUs (AMD EPYC)."]}}